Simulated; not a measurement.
{"formula": "ScTeI", "space_group": "Pmmn", "property": "band gap", "method": {"name": "HSE06, without phonons or spin–orbit coupling, but for the values that name the coupling", "program": "dft", "known_error": "In our tests on 150 semiconductors to which it gave 1 to 4 eV, HSE06 missed the measured gap by 0.3 eV on average, and was up to about 1 eV too narrow in ionic ones."}, "notes": ["The change that spin–orbit coupling makes to the gap is from HSE06 made self-consistent with it.", "In our tests on 16 gaps under 4 eV, HSE06 with the coupling was 0.2 eV narrower than measured on average, and it can be 1 eV narrower in an ionic crystal.", "Coordinates of k are in the reciprocal axes of the conventional cell."], "structure": {"origin_choice": 2, "cell": {"a": 4.083, "b": 5.824, "c": 8.488}, "sites": [["Sc", "2a", 0.25, 0.25, 0.1288], ["Te", "2b", 0.25, 0.75, 0.1158], ["I", "2b", 0.25, 0.75, 0.6305]], "relaxed_in": "r²SCAN+rVV10", "starting_structure": "a calculated one, made by putting other elements into a structure from the Materials Project or the Crystallography Open Database and relaxing it with the learned potential PET-OMat"}, "values": {"band_gap_eV": 1.4, "gap_type": "indirect, but nearly direct", "valence_top_at": "Γ", "conduction_bottom_at": "zone-boundary point k = (0.5, 0, 0)", "least_direct_gap_eV": 1.43, "least_direct_gap_at": "Γ", "band_gap_with_spin_orbit_eV": 1.17, "gap_type_with_spin_orbit": "indirect", "least_direct_gap_with_spin_orbit_eV": 1.2}, "ground_state": {"method": "r²SCAN+rVV10", "program": "dft", "energy_above_hull_meV_per_atom": 5, "band_gap_eV": 0.95, "band_gap_with_spin_orbit_eV": 0.73, "magnetic_order": "none"}, "run_times": {"this_property": ["HSE06 single point with band energies, 2 runs (6 atoms): 3 s (16 k-points, bands at 1 k-point) and 9 s (108 k-points, bands at 4 k-points) on 16 vCPUs (AMD EPYC).", "HSE06+SOC single point with band energies (6 atoms, 16 k-points, bands at 1 k-point): 24 s on 16 vCPUs (Intel Xeon).", "Together these used 9.6 vCPU-minutes."]}}